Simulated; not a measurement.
{"formula": "Rb3SnF7", "space_group": "Cm", "property": "orbital make-up of the electronic states", "method": {"name": "r²SCAN, with Löwdin's projections of the states", "program": "our DFT code", "known_error": "In our tests on 61 crystals, our DFT code and VASP agreed within 0.05 eV on a centre and 1 point on a share nine times in ten, but another choice of orbitals often changes a share by 10 to 60% of itself, and typically moves a centre by 0.1 eV, or by 0.3 for an early metal's d and 0.7 for a metal's p."}, "notes": ["Our DFT code projects the states on free atoms' orbitals, made orthogonal by Löwdin's method, and our own script averages over energy, so counts and shares are approximate.", "A shell's centre is the mean energy of the middle 80% of its filled states, over all its element's atoms, and its marks are the means around their 10% and 90% points. Its count includes its share of the bonds, so a formally empty shell has one too.", "What a shell has below the lowest energy that is counted, as in the 2s bands of N, O and F, is left out, so its count can be short.", "Energies are from the valence-band top, and states are counted down to −12 eV, or −17 for Rb 4p and Sn 5s. A shell may have gaps between its marks, so its centre is a mean and needn't be a level. Weight in a distant band can pull a mark far out, and the centre too.", "The shares of the highest filled and the lowest empty state are means over any states that are degenerate with them. Those within 0.3 eV can differ, since a flatter band nearby can outweigh that state.", "These states are calculated without spin–orbit coupling, which would split Rb 4p and Sn 5p.", "The remaining notes are on the crystal's structure and ground state.", "The gap of a halide in r²SCAN is typically 25 to 35% too narrow, by our tests."], "caution": "Some of these results are doubtful; see the notes after them.", "structure": {"cell": {"a": 9.054, "b": 8.607, "c": 6.851, "beta": 128.29}, "sites": [["Rb", "2a", 0, 0, 0], ["Rb", "4b", 0.0081, 0.2621, 0.563], ["Sn", "2a", 0.5461, 0, 0.1133], ["F", "2a", 0.3787, 0, 0.2102], ["F", "2a", 0.7087, 0, 1.0104], ["F", "2a", 0.7967, 0, 0.4855], ["F", "4b", 0.1121, 0.2752, 0.2459], ["F", "4b", 0.3673, 0.1443, 0.8173]], "relaxed_in": "r²SCAN", "starting_structure": "a calculated one from the Alexandria database"}, "values": {"filled_shells": {"Rb 4p": {"electrons_per_atom": 6.0, "centre_eV": -7.63, "lower_mark_eV": -7.9, "upper_mark_eV": -7.3}, "Sn 5s": {"electrons_per_atom": 0.6, "centre_eV": -5.72, "lower_mark_eV": -6.1, "upper_mark_eV": -5.7}, "Sn 5p": {"electrons_per_atom": 0.7, "centre_eV": -3.49, "lower_mark_eV": -3.9, "upper_mark_eV": -3.0}, "F 2p": {"electrons_per_atom": 5.7, "centre_eV": -1.81, "lower_mark_eV": -3.8, "upper_mark_eV": -0.6}}, "shares_within_0.3_eV_of_the_valence_band_top_percent": {"F 2p": 99, "the rest": 1}, "shares_within_0.3_eV_of_the_conduction_band_bottom_percent": {"Sn 5s": 24, "F 2p": 16, "the rest": 60}, "shares_of_the_highest_filled_state_percent": {"F 2p": 99, "the rest": 1}, "shares_of_the_lowest_empty_state_percent": {"Sn 5s": 21, "F 2p": 13, "the rest": 66}}, "ground_state": {"method": "r²SCAN", "program": "our DFT code", "energy_above_hull_meV_per_atom": 48, "magnetic_order": "none"}, "notes_on_the_results": {"notes": ["The highest energy at which Rb 4p holds most of the states is −7.42 eV, and the next band begins 1.50 eV above that.", "The rest of the states lies in shells that aren't named, such as most elements' outer s, or in no orbital, as between the atoms. At the conduction-band bottom it is so large that the named shells are a poor description. Most metals' empty p shells aren't projected on, so their neighbours' counts and shares take in part of that weight.", "The remaining notes are on the crystal's structure and ground state.", "Another structure of this formula, one built by analogy in space group P4/mbm, lies 32 meV per atom below the crystal."]}, "run_times": {"this_property": ["Our DFT code, r²SCAN single point with density of states (11 atoms, 5×5×5 k-mesh, 1,100-point k-mesh for the density of states): 42 s on 16 vCPUs (Intel Xeon)."]}}